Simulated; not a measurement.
{"formula": "Pd6AgAu", "space_group": "C2/m", "property": "electric field gradients and quadrupole couplings", "method": {"name": "r²SCAN", "program": "our DFT code", "known_error": "These runs use our DFT code's usual PAW data, as the ground state did."}, "notes": ["The gradients are for atoms at rest. Vzz is the tensor's principal value of largest size. A coupling is the size of eQVzz/h, for the isotope's tabulated quadrupole moment Q (Stone, IAEA, INDC(NDS)-0833, 2021). A site's number counts its element's sites in the structure's order.", "Spin–orbit coupling is left out, which can move the gradients at and beside Au. In our tests it moved some heavy elements' by next to nothing, and Bi's in Bi₂Se₃ by over half.", "The gradients are those of the magnetic state, whose order, uneven filling of the orbitals or slight distortion can give a site a gradient or an asymmetry that the structure's symmetry forbids. Where it makes a site's atoms differ, the largest is given. An NQR line leaves out the hyperfine field of that order, which would split it."], "caution": "Some of these results are doubtful; see the notes after them.", "values": {"sites": {"Pd1": {"Vzz_1e21_V_per_m2": -1.61, "asymmetry": 0.02, "isotope": "105Pd", "quadrupole_coupling_size_MHz": 25.7, "highest_NQR_line_MHz": 7.71}, "Pd2": {"Vzz_1e21_V_per_m2": -1.99, "asymmetry": 0.08, "isotope": "105Pd", "quadrupole_coupling_size_MHz": 31.8, "highest_NQR_line_MHz": 9.52}, "Pd3": {"Vzz_1e21_V_per_m2": 2.35, "asymmetry": 0.08, "isotope": "105Pd", "quadrupole_coupling_size_MHz": 37.5, "highest_NQR_line_MHz": 11.2}, "Ag": {"Vzz_1e21_V_per_m2": 0.59, "asymmetry": 0.61}, "Au": {"Vzz_1e21_V_per_m2": 1.7, "asymmetry": 0.48, "Vzz_axis": "at 45° to its shortest bond (to Pd)", "isotope": "197Au", "quadrupole_coupling_size_MHz": 22.5, "highest_NQR_line_MHz": 11.7}}}, "structure": {"cell": {"a": 8.871, "b": 3.957, "c": 7.899, "beta": 116.45}, "sites": [["Pd", "4i", 0.2499, 0, 0.3743], ["Pd", "4i", 0.2503, 0, 0.8758], ["Pd", "4i", 0.4997, 0, 0.2492], ["Ag", "2a", 0, 0, 0], ["Au", "2c", 0, 0, 0.5]], "relaxed_in": "r²SCAN", "starting_structure": "a calculated one from the Alexandria database"}, "ground_state": {"method": "r²SCAN", "program": "our DFT code", "energy_above_hull_meV_per_atom": 11, "magnetic_order": "ferromagnetic", "kind_of_order_is_decided_in_this_method": false}, "notes_on_the_results": {"notes": ["At Au, a coarser mesh of k-points changes the gradient by 6%.", "By Löwdin's projections in our DFT code, Au's d orbitals hold 9.71 electrons, and dxy + dx²−y² − (dxz + dyz)/2 − dz² is +0.01, with z along the axis of Vzz. These counts move charge from anions to cations, so they compare only between sites with like neighbours, and to about 0.03 electron. A positive imbalance makes Vzz more positive, but uneven p orbitals, which aren't counted, often outweigh it.", "The gradient at Pd1, Pd2 and Pd3 is what is left of large parts that cancel. In our repeats of gradients over 0.3 × 10²¹ V/m² that passed our other checks, our DFT code's and VASP's sizes differed by over a quarter at 3 of 36 sites of Pd.", "The gradient at Au is less sure than the known error says. Those of linear gold(I) were 11 to 38% too small, and those of square-planar gold(III) up to 1.9 mm/s off, most of all where the measured one is near zero.", "At Pd1, Pd2, Pd3 and Ag, a coarser mesh of k-points may change the gradient by up to a quarter, or by 0.04 × 10²¹ V/m² where it is small.", "The remaining notes are on the crystal's structure and ground state.", "The magnetic order is undecided, since the lowest states are too close to rank with confidence. DFT often gives a metal weak moments that the real one lacks, so this one's may not be real."]}, "run_times": {"this_property": ["Our DFT code, r²SCAN single point with electric field gradients (8 atoms, 3,630 k-points, spin-polarised): 3.9 min on 16 vCPUs (Intel Xeon).", "Our DFT code, r²SCAN single point with electric field gradients on a coarser k-mesh as a check (8 atoms, 1,512 k-points, spin-polarised): 64 s on 16 vCPUs (Intel Xeon).", "Our DFT code, r²SCAN single point (8 atoms, 800 k-points, spin-polarised): 1.7 min on 16 vCPUs (Intel Xeon).", "Together these used 1.8 vCPU-hours."]}}